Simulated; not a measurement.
{"formula": "Sm2GeB2O8", "space_group": "Pbcn", "property": "effective masses", "method": {"name": "r²SCAN without spin–orbit coupling or phonons, as the bare bands' conductivity masses, averaged over each edge's carriers at 300 K", "program": "Our DFT code and BoltzTraP2 26.3.1"}, "notes": ["A carrier's mass is the harmonic mean over directions.", "The distance to the next band is the least at one k-point, among the states within 0.1 eV of the edge.", "Real 4f levels, which are left out, can lie within the gap, and then take the place of a band edge.", "The remaining notes are on the crystal's structure and ground state.", "Sm is calculated as trivalent, with its 4f electrons held in the core, so their moment and levels are left out. Its PAW file is pslibrary's, regenerated with an added f projector that was set by agreement with VASP.", "Sm's empty 4f level may really lie below the conduction band, and narrow the gap.", "The gap in r²SCAN is usually too narrow, unless a real 4f level lies inside it."], "caution": "Some of these results are doubtful; see the notes after them.", "structure": {"cell": {"a": 13.606, "b": 4.442, "c": 9.38}, "sites": [["Sm", "8d", 0.1404, 0.0422, 0.0259], ["Ge", "4c", 0, 0.5745, 0.25], ["B", "8d", 0.2002, 0.4682, 0.2964], ["O", "8d", 0.0045, 0.205, 0.9012], ["O", "8d", 0.1065, 0.3447, 0.2332], ["O", "8d", 0.1922, 0.4618, 0.4489], ["O", "8d", 0.2171, 0.2211, 0.7406]], "relaxed_in": "r²SCAN", "starting_structure": "a measured one from the Crystallography Open Database"}, "values": {"electron_mass_mₑ": 0.76, "electron_masses_by_direction_mₑ": {"along c": 0.65, "along b": 0.66, "along a": 1.1}, "electron_density_of_states_mass_mₑ": 0.74, "effective_density_of_conduction_states_at_300_K_per_cm3": 1.6e+19, "conduction_bottom_at": "Γ", "distance_to_the_next_conduction_band_eV": 0.14, "hole_mass_mₑ": 7.4, "hole_masses_by_direction_mₑ": {"along b": 4.8, "along c": 6.9, "along a": 18}, "hole_density_of_states_mass_mₑ": 13, "effective_density_of_valence_states_at_300_K_per_cm3": 1.1e+21, "valence_top_at": "Γ", "distance_to_the_next_valence_band_eV": 0.0}, "ground_state": {"method": "r²SCAN", "program": "our DFT code", "energy_above_hull_meV_per_atom": 0, "magnetic_order_without_4f_moments": "none"}, "notes_on_the_results": {"on_the_method": {"known_error": "We have no test on bands as narrow as its holes', whose masses depend strongly on the functional, and whose real carriers often hop as small polarons."}}, "run_times": {"this_property": ["Our DFT code, r²SCAN single point with band energies, 6 runs (52 atoms, 16 k-points): from 15 s (bands at 21 k-points) to 2.1 min (bands at 320 k-points) on 16 vCPUs (AMD EPYC), summing to 6.4 min.", "Our DFT code, r²SCAN single point with band energies (52 atoms, 16 k-points, bands at 1 k-point): 20 s on 4 vCPUs (AMD EPYC).", "BoltzTraP2, band interpolation and Boltzmann transport (52 atoms, 12 bands, 464 irreducible k-points): 20 s on 4 vCPUs (Intel Xeon).", "Together these used 1.8 vCPU-hours."]}}